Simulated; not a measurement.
{"formula": "ThNiIn", "space_group": "P-62m", "property": "phonon-limited electrical resistivity", "method": {"name": "Harmonic phonons and their coupling to the electrons by linear response in r²SCAN, without spin–orbit coupling, and then the Boltzmann equation, whose result our own script scales to the converged plasma energy", "program": "dft", "known_error": "In our tests it gave 0.35 to 1.6 times the measured resistivities of 37 compounds, and typically 0.85 times."}, "notes": ["The mesh of phonons stands for a supercell 12 Å wide. The electrons' smearing of 0.4 eV, with which the phonons were calculated, can hide a weak charge-density wave. For the sums over the Fermi surface, the phonons and their coupling were interpolated onto a much denser mesh.", "The resistivity that is given without an axis is the inverse of the conductivity's mean over directions, the mean free path is a mean too, and the plasma energy a root mean square.", "Spin–orbit coupling is left out, which may matter with Th.", "In our tests on 20 superconductors, λ in r²SCAN was typically 1.5 times the value inferred from experiment."], "caution": "Some of these results are doubtful; see the notes after them.", "values": {"resistivity_300K_microohm_cm": 55, "resistivity_by_axis_300K_microohm_cm": {"a": 70, "c": 38}, "resistivity_rise_300K_percent_per_K": 0.34, "resistivity_77K_microohm_cm": 11, "resistivity_of_8nm_wire_along_best_of_three_axes_300K_microohm_cm": 50, "current_weighted_mean_free_path_300K_nm": 5.2, "drude_lifetime_300K_fs": 10, "electronic_thermal_conductivity_by_wiedemann_franz_300K_W_per_m_K": 13, "plasma_energy_eV": 2.9, "plasma_energy_by_axis_eV": {"a": 2.5, "c": 3.7}, "root_mean_square_fermi_speed_1e6_m_per_s": 0.35, "states_of_both_spins_at_fermi_level_per_eV_per_atom": 0.56, "electron_phonon_coupling_lambda": 0.42, "transport_electron_phonon_coupling": 0.42, "phonon_energy_below_which_half_of_the_transport_coupling_lies_meV": 10, "phonon_energy_below_which_half_of_the_resistivity_at_77K_lies_meV": 8.8}, "structure": {"cell": {"a": 7.325, "c": 4.15}, "sites": [["Th", "3f", 0.4182, 0, 0], ["Ni", "1a", 0, 0, 0], ["Ni", "2d", "1/3", "2/3", 0.5], ["In", "3g", 0.7577, 0, 0.5]], "relaxed_in": "r²SCAN", "starting_structure": "a calculated one from the Materials Project"}, "ground_state": {"method": "r²SCAN", "program": "dft", "energy_above_hull_meV_per_atom": 0, "magnetic_order": "none"}, "notes_on_the_results": {"notes": ["The density of states is averaged over much less than 0.1 eV, and a mean over that range differs from it.", "In μΩ cm, the resistivity is 1207 times the transport coupling, λ_tr, over the square of the plasma energy in eV, times 0.98 for how fully 300 K excites the phonons, and times 0.95 for the rest: the current favours the states that scatter least, and the bands change within kT of the Fermi level. The rise with temperature and the value at 77 K are by Ziman's formula, which at 77 K lay 10 to 80% above the full Boltzmann equation in our tests.", "The wire is a square one along c, the best of three directions at right angles, whose walls scatter every electron diffusely. Wires in other directions may differ: in our two tests on cubic metals, they gave up to 7% more in NiAl, and about twice as much in ReO₃.", "The mean free path isn't scaled to the converged plasma energy, and its convergence with the mesh for the Fermi surface wasn't checked. With an eighth of the points on the mesh for the Fermi surface, the resistivity comes out 2% lower, and changes by up to 3% along single directions, and the wire's differs by 2%. The density of states on the mesh for the Fermi surface is 4% below the converged one, so λ is probably about as much too low. The figure that is given for the states at the Fermi level is the converged one, and not the mesh's. The phonons' own mesh wasn't refined. At q = (0, 0, 0.5) and q = (0.5, 0, 0.5) in the reciprocal axes of the cell that is given, where a distortion would double the primitive cell, the phonons are merely interpolated, so an instability there could be missed."]}, "run_times": {"this_property": ["r²SCAN single point, 2 runs (9 atoms): 13 s (96 k-points) and 33 s (588 k-points) on 4 vCPUs (Intel Xeon).", "r²SCAN relaxation (9 atoms, 225 k-points, 2 steps): 24 s on 4 vCPUs (Intel Xeon).", "r²SCAN DFPT electron–phonon coupling with its ground state, Boltzmann resistivity and Eliashberg equations (9 atoms, 324 k-points, 12-point q-mesh, 6,144-point fine k- and q-mesh): 9.9 min on 60 vCPUs (Intel Xeon).", "Together these used 10 vCPU-hours."]}}